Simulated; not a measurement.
{"material": "amorphous SiO₂/largely crystalline HfO₂ with an oxide layer of 50% Sr and 50% Ta", "family": "dipole layers between amorphous silica and largely crystalline hafnia", "design": {"dopant": "Ta", "codopant": "Sr", "share": 50}, "added_cations_1e14_per_cm2": {"Sr": 3.63, "Ta": 3.63}, "method": "Learned potentials made this structure. NEP89 quenched the two films, and PET-MAD relaxed them, and then, with every mass set to 25 u, melted the middle of the stack at 5000 K, held it at 3200 K for 4.5 ps, cooled it to 1400 K in 9 ps and then to 100 K, and relaxed it. r²SCAN at 500 eV (PAW, Γ point, dipole correction) then relaxed it for up to 12 steps, towards 0.12 eV/Å. Atoms tagged 0 stayed where the potentials put them, and those tagged 2 moved as one body. The undoped stacks' and crystalline oxides' values were calculated beforehand in the DFT code, with the same PAW files. A threshold shift is the vacuum step of a blank, which is the same stack with a layer of HfO₂, less this stack's.", "check_against_measurements": "This method missed its check: for six elements, differences between mean shifts were 0.32 V off, where 0.25 was allowed and predicting no change gives 0.44. That supports a large change's direction, and not its size. The other quantities are unchecked. Measured with Sr alone, in other stacks: the most negative of five caps of unknown dose (Kirsch et al., Applied Physics Letters, 2008), whose shifts were 0.25 to 0.6 V in size (Sivasubramani et al., VLSI Symposium 2007).", "limits": "There is no silicon channel, gate metal or fixed charge, and the layer was put at the interface by hand. The potentials have no explicit long-range electrostatics. PET-MAD's energies favour large dipoles more than r²SCAN's do, so it probably exaggerates differences between layers. The slab's free faces can set its gap. The melt's height is fixed by an assumed volume for each oxide, which the added thickness mostly repeats.", "note": "This is one small glass. Its step scatters from glass to glass by 0.6 to 1.2 V, depending on the layer, so only the mean of many is a prediction. A state's shares are as the DFT code divides it among the atoms, and another division would give other shares.", "zero_of_the_shifts": "The blank only adds HfO₂ to HfO₂, which should shift nothing, yet its vacuum step lies 0.26 ± 0.05 V from that of the stack with no layer, for an unknown cause. So the zero of these shifts is unsure by about that much, and those from the blank were mostly more negative than the measured ones.", "threshold_shift_of_all_cells_V": {"mean": -0.627, "standard_error": 0.074, "cells": 128, "mean_from_the_stack_with_no_layer": -0.362}, "r2SCAN": {"vacuum_step_hafnia_less_silica_eV": -2.04, "slab_gap_eV": 3.836, "highest_filled_state_shares": {"O": 0.93, "Si": 0.05, "Hf": 0.0, "Sr": 0.01, "Ta": 0.0}, "lowest_empty_state_shares": {"O": 0.35, "Si": 0.0, "Hf": 0.1, "Sr": 0.0, "Ta": 0.55}, "threshold_shift_V": 1.042, "largest_force_left_eV_per_angstrom": 0.029, "dopants": {"Sr": {"effective_coordination_number": 5.18, "oxygen_bond_angstrom": 2.542, "share_of_its_oxygens_on_Si": 0.5, "share_of_its_oxygens_on_Hf": 0.44}, "Ta": {"effective_coordination_number": 5.29, "oxygen_bond_angstrom": 1.954, "share_of_its_oxygens_on_Si": 0.3, "share_of_its_oxygens_on_Hf": 0.6}}, "Si_O_Si_bridges": 41, "oxygens_on_one_Si": 14, "O_O_bonds": 0}, "structure_from_the_learned_potentials": {"cell_angstrom": [10.5, 10.5, 30.0], "elements": "O O Si Si Si Si O Si O O O Si O O O O O O O O Si Si Si Si O O O O O O O Si O O O O O O Si O Si O O O Si Si Si Si O O Si Si Si O O O Si O O O O O O Si Si Si O O O O O O Hf O O O Hf O Hf O O Hf Hf O Hf O O O O Hf O Hf Hf O O O O O O O O O O O O O O O O Hf O O Hf Hf O Hf O O O O Hf Hf Hf O Hf Hf Hf Hf O O O O O O Hf O O O O Hf Hf O O Hf O O Sr O O O O Ta O O O Ta Ta O Ta Sr Sr O Sr O O O", "tags": "0100001111100111010100100100001000100110110110111110111110110001001100001121112222212221222111221122212121111112122221121212122112112221121121211111111111111111111111", "positions_angstrom": [[1.488, 1.186, 7.203], [3.682, 1.205, 10.441], [5.208, 3.607, 6.547], [2.001, 6.512, 8.768], [0.108, 1.765, 7.898], [2.524, 10.424, 6.977], [0.501, 1.55, 12.165], [1.306, 4.206, 18.431], [3.714, 3.298, 11.703], [9.171, 2.925, 20.335], [10.314, 0.674, 18.845], [10.142, 4.735, 8.197], [2.964, 9.984, 8.496], [9.02, 8.188, 10.672], [4.801, 9.357, 10.306], [5.711, 1.603, 12.152], [0.076, 7.246, 5.404], [7.617, 0.626, 13.726], [6.92, 10.474, 6.416], [5.782, 9.544, 12.796], [5.449, 0.636, 6.75], [6.545, 5.991, 6.689], [4.006, 4.865, 11.639], [3.738, 6.014, 6.412], [5.057, 3.62, 8.164], [6.677, 3.81, 10.121], [7.717, 6.801, 5.933], [5.443, 2.107, 6.07], [2.614, 6.814, 5.58], [1.752, 9.341, 6.045], [2.032, 7.151, 10.267], [5.653, 4.68, 9.227], [9.348, 0.839, 7.388], [1.266, 7.563, 7.772], [7.434, 10.384, 11.084], [9.539, 5.99, 7.377], [3.376, 6.123, 7.997], [1.869, 7.606, 13.084], [8.216, 3.914, 10.614], [9.103, 8.836, 6.518], [3.408, 7.79, 13.775], [0.418, 2.025, 9.465], [10.342, 3.314, 7.417], [6.634, 7.481, 11.364], [4.873, 5.014, 14.33], [9.23, 7.217, 6.333], [4.095, 1.739, 11.935], [6.668, 0.333, 12.425], [4.534, 5.328, 10.2], [9.106, 4.519, 9.414], [10.163, 1.536, 10.829], [4.172, 0.146, 9.375], [1.511, 6.683, 11.758], [6.381, 4.911, 15.013], [4.216, 7.666, 12.358], [10.457, 6.35, 11.866], [5.385, 8.499, 11.589], [7.96, 9.428, 8.613], [3.214, 1.246, 13.145], [9.805, 0.039, 10.306], [6.523, 4.466, 6.121], [3.907, 4.44, 5.984], [3.986, 0.092, 6.23], [8.51, 9.61, 10.143], [1.427, 7.761, 6.155], [8.323, 10.082, 7.186], [5.13, 5.179, 12.749], [2.492, 5.37, 12.033], [5.176, 6.732, 6.222], [1.083, 5.178, 8.808], [6.45, 5.825, 8.34], [5.37, 0.556, 8.369], [7.434, 1.68, 20.408], [5.438, 7.532, 17.287], [7.481, 4.277, 22.774], [3.282, 9.059, 14.664], [5.972, 9.173, 18.327], [8.584, 2.36, 16.184], [7.482, 8.058, 24.153], [0.486, 6.811, 22.572], [3.982, 4.283, 22.784], [5.732, 5.394, 23.057], [3.98, 8.061, 24.159], [0.266, 8.574, 18.848], [5.732, 0.149, 23.066], [0.482, 4.282, 22.783], [9.231, 1.512, 24.546], [2.177, 5.819, 20.997], [2.23, 1.517, 24.553], [3.981, 2.813, 24.177], [5.732, 1.514, 24.544], [3.869, 6.22, 17.09], [8.973, 4.483, 19.002], [0.403, 5.534, 18.902], [2.232, 9.209, 24.59], [2.231, 3.961, 24.596], [0.022, 3.337, 17.816], [9.186, 0.369, 20.976], [9.228, 3.957, 24.595], [0.484, 9.536, 22.773], [3.974, 1.564, 22.59], [5.659, 5.653, 21.016], [2.23, 6.767, 24.537], [7.253, 3.11, 18.536], [7.48, 1.559, 22.588], [1.172, 2.011, 15.299], [5.392, 4.483, 17.266], [7.258, 5.543, 19.165], [9.238, 5.71, 20.795], [5.521, 4.236, 19.357], [7.533, 0.182, 18.965], [3.97, 6.812, 22.573], [7.413, 7.009, 20.47], [0.483, 8.059, 24.158], [5.734, 9.205, 24.585], [2.232, 0.155, 23.071], [7.482, 9.532, 22.767], [5.659, 8.09, 20.106], [6.754, 9.775, 16.442], [3.98, 9.536, 22.774], [2.241, 9.357, 18.432], [0.481, 2.812, 24.178], [4.166, 1.315, 20.345], [9.233, 6.762, 24.525], [0.566, 6.977, 20.426], [9.232, 5.393, 23.057], [2.231, 5.399, 23.062], [3.911, 6.991, 20.565], [1.601, 3.255, 19.741], [5.735, 3.959, 24.596], [2.212, 0.656, 20.757], [4.184, 10.174, 18.795], [5.73, 6.765, 24.524], [0.483, 1.564, 22.591], [7.481, 2.81, 24.174], [2.35, 8.247, 20.253], [5.827, 2.836, 20.79], [9.23, 9.202, 24.583], [4.082, 5.749, 19.039], [0.453, 1.773, 20.44], [9.233, 0.149, 23.066], [5.812, 0.331, 20.947], [7.48, 6.806, 22.57], [0.078, 1.487, 16.78], [8.184, 4.972, 11.84], [3.827, 3.912, 14.758], [1.432, 10.363, 13.849], [8.388, 7.417, 13.655], [1.794, 0.364, 17.243], [9.212, 8.26, 20.826], [6.175, 1.996, 15.952], [9.181, 9.563, 19.42], [4.075, 6.493, 14.774], [7.892, 8.226, 18.68], [4.224, 2.619, 18.89], [7.024, 3.722, 16.518], [8.458, 6.87, 11.948], [8.385, 4.966, 16.94], [7.652, 0.7, 15.608], [7.546, 7.182, 15.907], [3.611, 2.19, 16.435], [8.806, 2.466, 11.017], [1.677, 3.288, 13.361], [2.687, 7.734, 17.448], [2.43, 4.581, 17.355], [9.412, 10.497, 15.977]]}, "structure_after_r2SCAN": {"cell_angstrom": [10.5, 10.5, 30.0], "elements": "O O Si Si Si Si O Si O O O Si O O O O O O O O Si Si Si Si O O O O O O O Si O O O O O O Si O Si O O O Si Si Si Si O O Si Si Si O O O Si O O O O O O Si Si Si O O O O O O Hf O O O Hf O Hf O O Hf Hf O Hf O O O O Hf O Hf Hf O O O O O O O O O O O O O O O O Hf O O Hf Hf O Hf O O O O Hf Hf Hf O Hf Hf Hf Hf O O O O O O Hf O O O O Hf Hf O O Hf O O Sr O O O O Ta O O O Ta Ta O Ta Sr Sr O Sr O O O", "tags": "0100001111100111010100100100001000100110110110111110111110110001001100001121112222212221222111221122212121111112122221121212122112112221121121211111111111111111111111", "positions_angstrom": [[1.488, 1.186, 7.203], [3.598, 1.154, 10.454], [5.208, 3.607, 6.547], [2.001, 6.512, 8.768], [0.108, 1.765, 7.898], [2.524, 10.424, 6.977], [0.463, 1.533, 12.146], [1.014, 4.535, 18.235], [3.609, 3.323, 11.592], [8.861, 3.265, 20.153], [10.09, 0.982, 18.672], [10.142, 4.735, 8.197], [2.964, 9.984, 8.496], [8.965, 8.212, 10.717], [4.822, 9.364, 10.269], [5.611, 1.633, 12.082], [0.076, 7.246, 5.404], [7.523, 0.77, 13.639], [6.92, 10.474, 6.416], [5.778, 9.565, 12.754], [5.449, 0.636, 6.75], [6.545, 5.991, 6.689], [3.917, 4.883, 11.55], [3.738, 6.014, 6.412], [5.057, 3.62, 8.164], [6.666, 3.811, 10.124], [7.717, 6.801, 5.933], [5.443, 2.107, 6.07], [2.614, 6.814, 5.58], [1.752, 9.341, 6.045], [1.987, 7.204, 10.24], [5.653, 4.68, 9.227], [9.348, 0.839, 7.388], [1.266, 7.563, 7.772], [7.39, 10.441, 11.025], [9.539, 5.99, 7.377], [3.376, 6.123, 7.997], [1.797, 7.68, 13.016], [8.205, 3.918, 10.604], [9.103, 8.836, 6.518], [3.323, 7.902, 13.671], [0.407, 2.027, 9.466], [10.342, 3.314, 7.417], [6.587, 7.46, 11.359], [4.704, 5.12, 14.218], [9.23, 7.217, 6.333], [3.993, 1.778, 11.911], [6.596, 0.39, 12.345], [4.503, 5.348, 10.143], [9.109, 4.536, 9.425], [10.134, 1.525, 10.807], [4.172, 0.146, 9.375], [1.445, 6.734, 11.712], [6.22, 5.045, 14.862], [4.154, 7.737, 12.288], [10.405, 6.359, 11.852], [5.37, 8.516, 11.551], [7.96, 9.428, 8.613], [3.142, 1.37, 13.177], [9.786, 0.032, 10.291], [6.523, 4.466, 6.121], [3.907, 4.44, 5.984], [3.986, 0.092, 6.23], [8.48, 9.624, 10.138], [1.427, 7.761, 6.155], [8.323, 10.082, 7.186], [5.022, 5.235, 12.653], [2.426, 5.424, 11.957], [5.176, 6.732, 6.222], [1.083, 5.178, 8.808], [6.45, 5.825, 8.34], [5.37, 0.556, 8.369], [7.1, 2.034, 20.185], [5.108, 7.827, 17.169], [7.145, 4.665, 22.557], [3.235, 9.162, 14.574], [5.625, 9.496, 18.138], [8.319, 2.606, 16.032], [7.146, 8.446, 23.936], [0.151, 7.2, 22.354], [3.646, 4.671, 22.566], [5.396, 5.782, 22.84], [3.644, 8.449, 23.942], [-0.065, 8.87, 18.647], [5.396, 0.538, 22.848], [0.146, 4.67, 22.566], [8.896, 1.9, 24.328], [1.845, 6.182, 20.783], [1.895, 1.905, 24.336], [3.646, 3.201, 23.96], [5.396, 1.902, 24.326], [3.562, 6.499, 16.898], [8.687, 4.818, 18.829], [0.098, 5.857, 18.702], [1.896, 9.597, 24.373], [1.896, 4.35, 24.379], [-0.248, 3.626, 17.649], [8.853, 0.728, 20.75], [8.892, 4.346, 24.378], [0.149, 9.924, 22.556], [3.638, 1.952, 22.373], [5.332, 6.017, 20.804], [1.894, 7.155, 24.319], [6.949, 3.403, 18.395], [7.144, 1.948, 22.371], [0.874, 2.262, 15.135], [5.136, 4.806, 17.078], [6.95, 5.86, 18.98], [8.924, 6.084, 20.582], [5.2, 4.57, 19.154], [7.231, 0.529, 18.733], [3.634, 7.2, 22.356], [7.085, 7.36, 20.25], [0.148, 8.447, 23.941], [5.398, 9.593, 24.368], [1.896, 0.543, 22.854], [7.146, 9.92, 22.55], [5.33, 8.442, 19.919], [6.409, 10.001, 16.261], [3.644, 9.924, 22.556], [1.91, 9.622, 18.198], [0.146, 3.2, 23.96], [3.827, 1.657, 20.127], [8.897, 7.15, 24.308], [0.245, 7.33, 20.211], [8.896, 5.781, 22.84], [1.895, 5.787, 22.845], [3.59, 7.329, 20.346], [1.325, 3.607, 19.562], [5.399, 4.347, 24.379], [1.886, 1.014, 20.59], [3.834, 10.496, 18.56], [5.394, 7.153, 24.306], [0.148, 1.952, 22.373], [7.146, 3.198, 23.956], [2.036, 8.596, 20.049], [5.484, 3.185, 20.597], [8.894, 9.591, 24.366], [3.753, 6.046, 18.853], [0.146, 2.136, 20.242], [8.897, 0.537, 22.849], [5.484, 0.682, 20.712], [7.144, 7.194, 22.352], [-0.224, 1.781, 16.611], [8.152, 4.965, 11.844], [3.631, 4.039, 14.611], [1.348, 10.482, 13.872], [8.319, 7.423, 13.654], [1.477, 0.562, 16.943], [8.873, 8.634, 20.63], [5.912, 2.211, 15.866], [8.866, 9.91, 19.209], [3.947, 6.603, 14.667], [7.567, 8.552, 18.483], [3.921, 2.927, 18.658], [6.782, 3.937, 16.391], [8.404, 6.866, 11.955], [8.136, 5.207, 16.808], [7.378, 0.913, 15.506], [7.266, 7.416, 15.846], [3.364, 2.324, 16.242], [8.79, 2.47, 11.005], [1.508, 3.416, 13.198], [2.342, 7.993, 17.245], [2.121, 4.916, 17.147], [9.078, 10.705, 16.043]]}, "run_times": ["melt and quench of 2 cells with the learned potential PET-MAD, 64 runs (166 atoms): 3,141 to 6,192 s each on 4 vCPUs (AMD EPYC).", "r²SCAN relaxation, 128 runs (166 atoms): 117 to 1,399 s each on 16 vCPUs (AMD EPYC, Intel Xeon).", "HSE06 single point, 4 runs (166 atoms): 472 to 750 s each on 16 vCPUs (AMD EPYC, Intel Xeon)."]}